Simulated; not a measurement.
{"formula": "Sm3FeO6", "space_group": "Cmc2_1", "property": "band gap", "method": {"name": "HSE06, without phonons or spin–orbit coupling", "program": "our DFT code", "known_error": "In our tests on 44 magnetic insulators of 3d metals, HSE06 missed the measured gap, mostly an edge of absorption, by 0.7 eV on average, and was usually too wide."}, "notes": ["The least direct gap is taken within one spin.", "HSE06's band edges were sought on its k-mesh, at points where the ground state's bands lie at or near their edges, and where its own levels pointed to a narrower gap. So a place that symmetry doesn't fix is usually taken from those bands, and is only rough.", "Real 4f levels can lie within the gap, and absorb light below it.", "Excitations within a partly filled d shell can absorb light far below this gap.", "Coordinates of k are in the reciprocal axes of the conventional cell.", "The remaining notes are on the crystal's structure and ground state.", "Sm is calculated as trivalent, with its 4f electrons held in the core, so their moment and levels are left out. Its PAW file is pslibrary's, regenerated with an added f projector that was set by agreement with VASP.", "Sm's empty 4f level may really lie below the conduction band, and narrow the gap.", "r²SCAN+U can choose the wrong magnetic order, or give one to a crystal that really has none."], "structure": {"cell": {"a": 9.068, "b": 11.37, "c": 5.557}, "sites": [["Sm", "4a", 0, 0.1033, 0], ["Sm", "8b", 0.1926, 0.3943, 0.0454], ["Fe", "4a", 0, 0.308, 0.5762], ["O", "4a", 0, 0.2837, 0.2403], ["O", "4a", 0, 0.46, 0.7211], ["O", "8b", 0.156, 0.2382, 0.7513], ["O", "8b", 0.1601, 0.0143, 0.2735]], "relaxed_in": "r²SCAN+U (U = 2.5 eV on Fe)", "starting_structure": "a calculated one from the Materials Project"}, "values": {"band_gap_eV": 4.3, "gap_type": "between opposite spins", "valence_top_at": "zone-boundary point k = (0.5, 0.5, 0)", "conduction_bottom_at": "near k = (0, 0, 0.26)", "least_direct_gap_eV": 4.6, "least_direct_gap_at": "zone-boundary point k = (0, 1, 0)", "sizes_of_the_largest_moments_within_atomic_spheres_μB": {"Fe": 3.77, "O": 0.18}}, "ground_state": {"method": "r²SCAN+U", "program": "our DFT code", "energy_above_hull_meV_per_atom": 9, "band_gap_eV": 3.2, "magnetic_order_without_4f_moments": "ferromagnetic"}, "notes_on_the_results": {"notes": ["The valence top is in the majority spin, and the conduction bottom in the other."]}, "run_times": {"this_property": ["Our DFT code, HSE06 single point with band energies (20 atoms, 16 k-points, bands at 2 k-points, spin-polarised): 3.0 min on 16 vCPUs (AMD EPYC)."]}}